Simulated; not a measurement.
{"material": "amorphous Fe₇₀P₂₁Cr₉", "nominal_atomic_percent": {"Cr": 9.0, "Fe": 70.0, "P": 21.0}, "how_its_cells_were_made": "The learned potential PET-OMat-S 1.0 cooled 4 melts of about 100 atoms (starting temperature 1400 to 1800 K) at 16 to 19 K/ps, with its pressure corrected to DFT's, to 45% of their starting temperature, and then to 300 K in a few ps. VASP, in r²SCAN at one k-point, with collinear spin from a ferromagnetic start, then relaxed each glass's atoms and volume at 0 K. So fast a quench leaves more disorder than a real glass has, and the composition may really crystallise or unmix.", "cell": "Number 4 of 4. One cell's values scatter about the glass's.", "atoms_in_the_cell": {"Cr": 9, "Fe": 72, "P": 22}, "structure": {"method": "A learned potential's quench, relaxed in r²SCAN by VASP.", "cubic_cell_side_angstrom": 10.681, "positions_angstrom": {"Cr": [[8.01, 2.07, 0.26], [6.33, 0.8, 6.12], [0.84, 9.44, 3.92], [9.35, 0.07, 10.06], [7.78, 4.12, 5.15], [4.12, 3.7, 9.66], [1.6, 1.32, 7.13], [9.36, 3.01, 9.26], [3.98, 6.27, 8.68]], "Fe": [[2.15, 3.53, 5.67], [7.49, 6.57, 5.54], [3.62, 5.51, 5.97], [7.7, 2.72, 7.02], [5.76, 4.69, 7.37], [4.48, 5.36, 0.96], [10.34, 9.52, 7.71], [5.19, 7.29, 6.65], [8.44, 5.56, 3.15], [8.58, 4.6, 0.52], [6.25, 1.49, 1.98], [10.54, 1.33, 3.35], [9.14, 8.52, 5.44], [5.47, 10.33, 8.08], [3.83, 1.2, 6.2], [1.81, 5.99, 1.96], [10.62, 1.46, 1.03], [8.21, 6.8, 9.82], [10.13, 3.92, 4.3], [5.79, 7.91, 0.94], [3.74, 4.9, 3.53], [1.31, 3.42, 8.67], [1.46, 3.18, 2.67], [2.71, 7.46, 4.3], [3.38, 1.0, 8.83], [6.11, 6.42, 3.09], [1.43, 7.68, 8.61], [6.12, 5.62, 9.83], [4.74, 0.82, 3.83], [5.78, 8.1, 9.19], [8.52, 2.95, 2.67], [10.55, 10.67, 5.67], [8.29, 8.08, 3.04], [4.12, 2.7, 1.76], [7.45, 0.99, 8.66], [0.32, 3.79, 0.36], [8.2, 4.98, 8.11], [3.58, 8.92, 8.23], [6.69, 10.38, 10.57], [5.08, 3.18, 5.44], [6.77, 3.36, 9.16], [8.0, 9.09, 8.71], [6.1, 3.99, 2.9], [10.54, 9.47, 1.57], [8.18, 8.7, 0.65], [6.94, 8.97, 6.63], [10.12, 8.31, 9.83], [10.37, 5.52, 9.23], [0.69, 7.64, 5.85], [1.31, 5.46, 4.43], [2.29, 8.61, 2.09], [2.14, 9.66, 6.15], [1.35, 5.66, 7.18], [2.42, 1.88, 0.22], [3.53, 7.72, 0.08], [8.7, 1.54, 4.97], [0.7, 1.27, 9.42], [10.13, 4.04, 6.88], [1.97, 1.1, 4.65], [9.89, 6.78, 1.16], [4.24, 10.59, 1.49], [7.05, 10.17, 4.12], [2.0, 0.54, 2.22], [4.61, 9.48, 5.7], [10.65, 7.27, 3.39], [9.58, 7.09, 7.53], [8.49, 0.26, 1.9], [9.8, 1.6, 7.46], [2.01, 5.61, 9.95], [4.81, 8.86, 3.23], [5.29, 1.53, 10.25], [1.8, 9.99, 0.03]], "P": [[9.28, 10.11, 3.76], [10.43, 4.82, 2.31], [6.33, 8.18, 4.61], [5.3, 2.15, 7.84], [7.52, 6.5, 1.32], [5.62, 5.35, 5.02], [3.98, 6.99, 2.39], [8.45, 10.59, 6.8], [7.11, 6.92, 7.8], [2.85, 7.49, 6.65], [9.7, 5.96, 5.42], [4.46, 9.8, 10.11], [6.71, 2.06, 4.16], [0.19, 2.28, 5.49], [1.2, 7.58, 0.33], [2.61, 4.09, 0.79], [3.16, 4.18, 7.66], [6.02, 3.57, 0.58], [3.4, 2.62, 3.93], [1.67, 10.06, 8.41], [6.44, 9.84, 2.06], [3.07, 9.93, 3.96]]}}, "density": {"method": "The volume that VASP's r²SCAN gave after the learned potential's quench.", "known_error": "Against 31 measured amorphous metals it was 3% high on average, and its root-mean-square error in a change was 9%.", "g_per_cm3": 7.04}}